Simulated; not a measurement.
{"formula": "ZrI2Br", "space_group": "Ama2", "property": "Bader charges", "method": {"name": "r²SCAN+rVV10, with Bader's analysis of the density", "program": "our DFT code", "known_error": "In our tests on over 100 crystals, our DFT code's and VASP's mean charges of an element differed by 0.01 e in the median, and by about 0.3 e at most, in perchlorates, where our DFT code's match a calculation with all the electrons."}, "notes": ["A Bader charge is not an oxidation state: in a salt it's usually smaller, and in an alloy it also counts how the atoms share the space.", "Our own script averages the atoms' charges, and gives any maximum of the density on a bond between two like atoms of a non-metal or metalloid to those atoms.", "Electrons between the atoms, as in an electride, count as an atom's unless the density has a maximum there.", "The values leave out spin–orbit coupling.", "The remaining notes are on the crystal's structure and ground state.", "Without a U, r²SCAN+rVV10 can turn an insulating oxide or halide with moments into a metal.", "r²SCAN+rVV10 can give a metal moments that are too large, or that the real one lacks, and can choose the wrong order."], "caution": "The crystal's structure or ground state is in some doubt; see the notes after the results.", "values": {"mean_charges_e": {"Zr": 1.73, "I": -0.55, "Br": -0.64}, "mean_basin_volumes_Å3": {"Zr": 14.8, "I": 45.8, "Br": 37.3}}, "structure": {"cell": {"a": 6.42, "b": 7.265, "c": 12.362}, "sites": [["Zr", "4a", 0, 0, 0], ["I", "4b", 0.25, 0.1701, 0.1676], ["I", "4b", 0.25, 0.1663, 0.4945], ["Br", "4b", 0.25, 0.1436, 0.844]], "relaxed_in": "r²SCAN+rVV10", "starting_structure": "a calculated one from the Open Quantum Materials Database"}, "ground_state": {"method": "r²SCAN+rVV10", "program": "our DFT code", "energy_above_hull_meV_per_atom": 10, "magnetic_order": "antiferromagnetic", "kind_of_order_is_decided_in_this_method": false}, "notes_on_the_results": {"notes": ["The remaining notes are on the crystal's structure and ground state.", "The magnetic order is undecided, since the lowest states are too close to rank with confidence."]}, "run_times": {"this_property": ["Our DFT code, r²SCAN+rVV10 single point with Bader charges (16 atoms, 150 k-points, spin-polarised): 2.5 min on 16 vCPUs (Intel Xeon)."]}}